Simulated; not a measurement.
{"formula": "C13H8Co2MoO7", "space_group": "P-1", "property": "Bader charges", "method": {"name": "r²SCAN+rVV10, with Bader's analysis of the density", "program": "our DFT code", "known_error": "In our tests on over 100 crystals, our DFT code's and VASP's mean charges of an element differed by 0.01 e in the median, and by about 0.3 e at most, in perchlorates, where our DFT code's match a calculation with all the electrons."}, "notes": ["Sites are numbered by element in the order of the structure's list, and are given only where an element's atoms differ by 0.05 e or more.", "A Bader charge is not an oxidation state: in a salt it's usually smaller, and in an alloy it also counts how the atoms share the space.", "Our own script averages the atoms' charges, and gives any maximum of the density on a bond between two like atoms of a non-metal or metalloid to those atoms."], "caution": "The crystal's structure or ground state is in some doubt; see the notes after the results.", "values": {"mean_charges_e": {"Co": 0.5, "Mo": 1.22, "H": 0.09, "C": 0.41, "O": -1.18}, "charges_of_unlike_sites_e": {"H1": 0.1, "H2": 0.1, "H3": 0.12, "H4": 0.1, "H5": 0.15, "H6": 0.06, "H7": 0.05, "H8": 0.06, "C1": 1.03, "C2": -0.16, "C3": 1.02, "C4": 0.98, "C5": -0.82, "C6": 0.83, "C7": -0.16, "C8": -0.16, "C9": 1.61, "C10": -0.16, "C11": -0.14, "C12": 1.03, "C13": 0.44, "O1": -1.19, "O2": -1.18, "O3": -1.17, "O4": -1.2, "O5": -1.14, "O6": -1.18, "O7": -1.23}, "mean_basin_volumes_Å3": {"Co": 10.1, "Mo": 13.4, "H": 6.1, "C": 9.3, "O": 18.1}}, "structure": {"cell": {"a": 9.149, "b": 9.423, "c": 9.841, "alpha": 111.17, "beta": 116.45, "gamma": 96.85}, "sites": [["Co", "2i", 0.0581, 0.0227, 0.3015], ["Co", "2i", 0.1859, 0.1986, 0.7767], ["Mo", "2i", 0.0914, 0.9033, 0.5244], ["H", "2i", 0.0156, 0.5406, 0.4077], ["H", "2i", 0.1664, 0.7286, 0.7492], ["H", "2i", 0.2028, 0.6687, 0.3066], ["H", "2i", 0.4336, 0.9754, 0.8503], ["H", "2i", 0.4534, 0.9402, 0.5776], ["H", "2i", 0.4702, 0.6133, 0.684], ["H", "2i", 0.403, 0.4758, 0.1944], ["H", "2i", 0.5365, 0.4525, 0.5895], ["C", "2i", 0.0973, 0.1835, 0.2602], ["C", "2i", 0.1273, 0.6492, 0.4882], ["C", "2i", 0.1644, 0.9131, 0.2135], ["C", "2i", 0.137, 0.3715, 0.8581], ["C", "2i", 0.1792, 0.1303, 0.5576], ["C", "2i", 0.1691, 0.0789, 0.8889], ["C", "2i", 0.2039, 0.7492, 0.6666], ["C", "2i", 0.224, 0.7178, 0.4338], ["C", "2i", 0.3428, 0.2439, 0.6072], ["C", "2i", 0.3467, 0.8797, 0.7211], ["C", "2i", 0.3596, 0.8598, 0.5777], ["C", "2i", 0.41, 0.2787, 0.9207], ["C", "2i", 0.4956, 0.5024, 0.6795], ["O", "2i", 0.121, 0.2869, 0.229], ["O", "2i", 0.1122, 0.4863, 0.9225], ["O", "2i", 0.2258, 0.8398, 0.1478], ["O", "2i", 0.2553, 0.0712, 0.0155], ["O", "2i", 0.335, 0.3916, 0.6259], ["O", "2i", 0.4434, 0.6711, 0.9843], ["O", "2i", 0.4742, 0.2111, 0.6337]], "relaxed_in": "r²SCAN+rVV10", "starting_structure": "a measured one from the Crystallography Open Database"}, "ground_state": {"method": "r²SCAN+rVV10", "program": "our DFT code", "energy_above_hull_meV_per_atom": 343, "magnetic_order": "none"}, "notes_on_the_results": {"notes": ["The remaining notes are on the crystal's structure and ground state.", "Its volume ends 6% smaller than in the measured structure from which it began. The calculation leaves out thermal and zero-point expansion.", "In our tests on crystals of molecules, so narrow a gap in r²SCAN+rVV10 was typically 40 to 50% narrower than HSE06's."]}, "run_times": {"this_property": ["Our DFT code, r²SCAN+rVV10 single point with Bader charges (62 atoms, 4×4×4 k-mesh): 86 s on 16 vCPUs (Intel Xeon)."]}}